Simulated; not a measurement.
{"formula": "LiBiCu2O4", "space_group": "P4/nmm", "property": "altermagnetism and spin splitting", "method": {"name": "r²SCAN+U (U = 3 eV on Cu)", "program": "dft", "known_error": "Its classing of a given order agreed with a second analysis for all 137 antiferromagnets in our tests, and r²SCAN overstated the largest splitting by 40% in the one metal that we set against photoemission (Yang et al., arXiv:2405.12575)."}, "notes": ["The remaining notes are on the crystal's structure and ground state.", "In our tests on ten oxides and oxychlorides of divalent Cu, the gap in r²SCAN with a U missed measured ones by 0.4 eV on average, and was from 1.0 too narrow to 0.4 too wide.", "r²SCAN+U can choose the wrong magnetic order, or give one to a crystal that really has none.", "Where Cu is beyond divalent, the gap and the moments can be false: r²SCAN with a U gave both to LaCuO₃, whose films are paramagnetic metals (Wang et al., arXiv:2504.07369, 2025)."], "caution": "The crystal's structure or ground state is in some doubt; see the notes after the results.", "values": {"is_altermagnet": true, "largest_spin_moment_within_a_sphere_μB": 0.63, "wave_type": "d", "mean_splitting_in_the_top_1_eV_of_filled_states_eV": 0.027, "mean_splitting_in_the_bottom_1_eV_of_empty_states_eV": 0.065, "largest_splitting_in_those_filled_states_eV": 0.152, "is_clearly_below_other_sorts_of_order": true, "best_other_order_less_best_altermagnet_meV_per_magnetic_atom": 3.1}, "structure": {"origin_choice": 2, "cell": {"a": 6.767, "c": 4.391}, "sites": [["Li", "2a", 0.75, 0.25, 0], ["Bi", "2c", 0.25, 0.25, 0.0313], ["Cu", "4e", 0, 0, 0.5], ["O", "8i", 0.25, 0.5248, 0.2823]], "relaxed_in": "r²SCAN+U (U = 3 eV on Cu)", "starting_structure": "a calculated one from the Materials Project"}, "ground_state": {"method": "r²SCAN+U", "program": "dft", "energy_above_hull_meV_per_atom": 14, "magnetic_order": "antiferromagnetic"}, "notes_on_the_results": {"notes": ["In the calculated order, spins are opposed in half of the Cu–Cu pairs at 3.38 Å and in none at 4.39 Å. The real crystal's pattern can be another.", "It is an altermagnet, of d-wave type. No translation or inversion takes one spin's atoms to the other's, but a twofold rotation does. So the two spins' bands are split, with a sign that changes across two surfaces through Γ. Of the orders that were searched, the best that isn't an altermagnet lies 3.1 meV per Cu higher. An order that alternates from cell to cell is no altermagnet. For each of the 7 distinct ways to double the cell, the one that is most like this order was also run, with no atom moved from this order's own relaxed structure. The lowest of those, which alternates across the (001) planes, lies 4.2 meV per Cu higher. The energy that is given for the best other order counts the lowest of the doubled cells too.", "The splittings leave out spin–orbit coupling, and are between each band and the same band of the other spin at its k-point. A mean splitting is over a mesh of 1,009 k-points that is skewed to keep off the planes where symmetry allows no splitting. The largest splitting found in the top 1 eV of the filled states is 0.15 eV, between −0.65 and −0.49 eV from the valence top, at a point near k = (0.28, 0, 0.23). Bands are paired in order of energy, which understates a splitting where they cross. Here k is in the reciprocal axes of the conventional cell.", "The remaining notes are on the crystal's structure and ground state.", "In its magnetic order, a distortion strains the crystal by up to 2.1% and shifts atoms by up to 0.06 Å, which is averaged out in the structure that is given."]}, "run_times": {"this_property": ["r²SCAN+U single point with band energies (16 atoms, 192 k-points, bands at 504 k-points, spin-polarised): 72 s on 16 vCPUs (Intel Xeon).", "r²SCAN+U single point, 8 runs (spin-polarised): from 22 s (16 atoms, 128 k-points) to 56 s (32 atoms, 64 k-points) on 16 vCPUs (Intel Xeon), summing to 5.3 min.", "Together these used 1.7 vCPU-hours."]}}